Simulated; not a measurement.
{"formula": "BiGa2O2(AsO4)", "space_group": "C2/c", "property": "electronic permittivity and Born charges", "method": {"name": "HSE06 perturbation theory, with the ions held, on the structure from r²SCAN", "program": "dft", "known_error": "In our tests of HSE06 on 19 crystals without moments, the electronic permittivity was typically 2% from the measured one, and at worst 35% too low."}, "notes": ["The indices and the reflectance, at normal incidence, hold well below the gap and above the vibrations, and the polarisability is by Clausius and Mossotti's relation. A single permittivity is a mean over directions, and the single index and the reflectance follow from the mean electronic permittivity. The principal indices are listed lowest first, and the birefringence is their spread.", "Tensors have x along a and y in the plane of a and b, and a Born tensor is that of the atom at its site's listed position, with a row for each direction of the field. An element's sites are numbered in the structure's order.", "The values leave out spin–orbit coupling.", "The remaining notes are on the crystal's structure and ground state.", "With spin–orbit coupling a gap in r²SCAN is usually too narrow, so it needn't be nearer the real one than the gap without."], "caution": "Some of these results are doubtful; see the notes after them.", "values": {"electronic_permittivity": 3.99, "refractive_index": 2.0, "principal_refractive_indices": [1.934, 1.959, 2.098], "birefringence": 0.164, "reflectance_below_the_gap": 0.111, "electronic_polarisability_Å3_per_formula_unit": 16.7, "electronic_permittivity_tensor": [[3.84, 0, 0.03], [0, 3.74, 0], [0.03, 0, 4.4]], "born_charges_e": [{"site": "Bi", "mean": 4.46, "tensor": [[3.74, 0, -0.79], [0, 4.33, 0], [-0.7, 0, 5.3]]}, {"site": "Ga", "mean": 3.03, "tensor": [[3.31, 0.21, 0.36], [0.59, 2.84, 0.18], [0.39, 0.09, 2.94]]}, {"site": "As", "mean": 3.23, "tensor": [[2.63, 0, 0.46], [0, 2.31, 0], [0.13, 0, 4.76]]}, {"site": "O1", "mean": -2.13, "tensor": [[-1.95, 1.05, -0.14], [0.64, -1.93, -0.3], [-0.05, -0.68, -2.52]]}, {"site": "O2", "mean": -2.46, "tensor": [[-2.48, -0.92, -0.38], [-0.89, -2.01, 0.15], [-0.32, 0.67, -2.88]]}, {"site": "O3", "mean": -2.28, "tensor": [[-2.07, -0.15, 0.33], [-0.1, -2.21, 0.17], [0.26, 0.23, -2.57]]}]}, "structure": {"cell": {"a": 10.333, "b": 9.871, "c": 5.638, "beta": 103.35}, "sites": [["Bi", "4e", 0, 0.1662, 0.25], ["Ga", "8f", 0.2225, 0.1014, 0.7994], ["As", "4e", 0, 0.6431, 0.25], ["O", "8f", 0.1095, 0.2414, 0.6458], ["O", "8f", 0.1116, 0.3281, 0.1025], ["O", "8f", 0.1661, 0.0193, 0.0472]], "relaxed_in": "r²SCAN", "starting_structure": "a calculated one from the Alexandria database"}, "ground_state": {"method": "r²SCAN", "program": "dft", "energy_above_hull_meV_per_atom": 70, "magnetic_order": "none"}, "notes_on_the_results": {"notes": ["The structure's stability wasn't tested in HSE06. In r²SCAN a vibration at Γ is imaginary, at 49i cm⁻¹.", "The remaining notes are on the crystal's structure and ground state.", "Without spin–orbit coupling, a wide gap in r²SCAN of an oxide of Bi is typically within about 10% of the measured edge of absorption."]}, "run_times": {"this_property": ["HSE06 single point (20 atoms, 24 k-points): 19 s on 16 vCPUs (Intel Xeon).", "HSE06 DFPT permittivity and Born charges with their ground state (20 atoms, 24 k-points, further k-points of its own for the field's response): 3.7 min on 16 vCPUs (Intel Xeon).", "Together these used 65 vCPU-minutes."]}}